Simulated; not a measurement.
{"formula": "La5GeBi2", "space_group": "Pnma", "property": "relaxed structure and formation energy", "method": {"name": "r²SCAN+rVV10", "program": "our DFT code", "known_error": "On compounds with a large volume per atom in our tests, it missed measured formation enthalpies by 0.06 eV per atom and volumes by 1.7% on average. Its competing phases and elements may have used any of our builds. Put on one zero, their energies agreed within 0.13 meV per atom in nine of ten, but about one magnetic run in fifty ended in another state."}, "notes": ["A learned potential took the relaxation's first steps, and DFT finished it. No distortion of lower symmetry was looked for, except any that an order of spins or orbitals brings, so the crystal may be unstable against one.", "The values with spin–orbit coupling rest on a further run, with no atom moved and the spins started along c. All the others leave it out. In our tests on six compounds, our DFT code and VASP differed by 0.01 eV per atom on average in the coupling's effect on the formation energy.", "The hull is built from a list of measured and predicted phases of these elements, in the same method. Most of those were relaxed by a learned potential and then loosely by DFT, which in a few left the potential's cell as it was.", "Without spin–orbit coupling, which lowers free atoms of Tl, Pb, Bi and Po, the cohesive energy is too high.", "The states at the Fermi level are averaged over about 0.1 eV.", "A label such as La1 counts that element's sites, in the structure's order.", "The formation energy is relative to double hcp La, diamond Ge and rhombohedral Bi.", "Our list of phases has no other structure of this formula, so none was compared.", "r²SCAN+rVV10 can give a metal moments that are too large, or that the real one lacks, and can choose the wrong order."], "caution": "Some of these results are doubtful; see the notes after them.", "values": {"formation_energy_eV_per_atom": -0.995, "energy_above_hull_meV_per_atom": 0, "cohesive_energy_eV_per_atom": 4.78, "band_gap_eV": 0.0, "states_at_fermi_level_per_eV_per_atom": 0.62, "unenhanced_sommerfeld_coefficient_mJ_per_K2_per_mol_of_atoms": 1.47, "density_g_per_cm3": 7.51, "volume_Å3_per_atom": 32.76, "magnetic_order": "antiferromagnetic", "kind_of_order_is_decided_in_this_method": false, "net_moment_μB_per_formula_unit": 0.0, "formation_energy_with_spin_orbit_eV_per_atom": -0.982, "band_gap_with_spin_orbit_eV": 0.0, "states_at_fermi_level_with_spin_orbit_per_eV_per_atom": 0.62, "dimensions_of_bonding": 3, "is_polar": false, "nearest_neighbours_Å": {"La–Ge": 3.02, "La–Bi": 3.37}, "neighbours": {"La1": "1 Ge at 3.16 Å, 4 Bi at 3.37 Å and 7 La at 3.62 to 4.04 Å", "La2": "2 Ge at 3.05 and 3.97 Å, 4 Bi (2 at 3.38 and 2 at 3.42 Å) and 4 La (1 at 3.76, 1 at 3.82 and 2 at 3.99 Å)", "La3": "1 Ge at 3.02 Å, 4 Bi at 3.43 Å and 5 La (2 at 3.89, 2 at 3.92 and 1 at 4.04 Å)", "La4": "2 Ge at 3.03 and 3.25 Å, 3 Bi (1 at 3.53, 1 at 3.63 and 1 at 3.66 Å) and 7 La at 3.60 to 3.99 Å", "Ge": "8 La (7 at 3.02 to 3.25 and 1 at 3.97 Å)", "Bi": "9 La at 3.37 to 3.66 Å"}, "lowest_mixture_of_other_formulas": [{"formula": "La2Bi", "space_group": "I4/mmm", "share_of_atoms": 0.625, "formation_energy_eV_per_atom": -0.93, "structure_is_from": "the Materials Project"}, {"formula": "La4Ge3", "space_group": "I-43d", "share_of_atoms": 0.292, "formation_energy_eV_per_atom": -0.979, "structure_is_by_analogy": true}, {"formula": "LaBi", "space_group": "Fm-3m", "share_of_atoms": 0.083, "formation_energy_eV_per_atom": -1.305, "structure_is_from": "the Materials Project"}], "energy_above_that_mixture_meV_per_atom": -20}, "structure": {"cell": {"a": 12.763, "b": 9.715, "c": 8.454}, "sites": [["La", "4c", -0.0002, 0.25, 0.0327], ["La", "4c", 0.2118, 0.25, 0.3423], ["La", "4c", 0.296, 0.25, 0.8632], ["La", "8d", 0.0604, 0.0483, 0.6844], ["Ge", "4c", 0.4761, 0.25, 0.0953], ["Bi", "8d", 0.175, 0.5071, 0.0721]], "relaxed_in": "r²SCAN+rVV10", "before_relaxation": {"source": "a guess, made by putting other elements into another crystal's structure, and relaxing or resizing it with learned potentials", "space_group": "Pnma", "cell": {"a": 12.843, "b": 9.67, "c": 8.447}, "sites": [["La", "4c", 0.0002, 0.25, 0.0399], ["La", "4c", 0.2143, 0.25, 0.3399], ["La", "4c", 0.2977, 0.25, 0.863], ["La", "8d", 0.0628, 0.0427, 0.6917], ["Ge", "4c", 0.484, 0.25, 0.0796], ["Bi", "8d", 0.1753, 0.5083, 0.0727]]}}, "notes_on_the_results": {"notes": ["The relaxed crystal is itself among the listed phases, one built by analogy with a form of Ce₅GeBi₂.", "The magnetic order is undecided, since the lowest states are too close to rank with confidence."]}, "run_times": {"relaxation_and_ground_state": ["The learned potential PET-MAD, first guess at the structure, which DFT may not use (32 atoms): 17 s on 4 vCPUs (AMD EPYC).", "Our DFT code, r²SCAN+rVV10 single point, 94 runs: from 17 s (32 atoms, 36 k-points, light settings) to 17 min (32 atoms, 36 k-points, spin-polarised, light settings) on 16 vCPUs, summing to 5.8 h.", "Our DFT code, r²SCAN+rVV10 relaxation, 6 runs (spin-polarised): from 2.8 min to 11 min (both of those: 32 atoms, 54 k-points, 5 steps) on 16 vCPUs (Intel Xeon), summing to 37 min.", "Our DFT code, r²SCAN+rVV10 single point with band energies (32 atoms, 96 k-points, bands at 96 k-points, spin-polarised): 3.2 min on 16 vCPUs (AMD EPYC).", "Our DFT code, r²SCAN+rVV10 single point with density of states (32 atoms, 24 k-points, 192-point k-mesh for the density of states, spin-polarised): 2.6 min on 16 vCPUs (Intel Xeon).", "Our DFT code, r²SCAN+rVV10+SOC single point with density of states (32 atoms, 24 k-points, 192-point k-mesh for the density of states): 12 min on 16 vCPUs (Intel Xeon).", "Together these used 108 vCPU-hours."]}}